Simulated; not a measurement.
{"property": "local vibrational modes of a defect", "host": "bulk 2H-WS₂", "formula": "WS2", "defect": "C on a site of S paired with an interstitial H", "symbol": "C_S–H_i", "charge": "-1", "space_group_of_the_host": "P6_3/mmc", "series": ["Local modes of an interstitial H paired with another defect, in bulk 2H-WS₂", "Local modes of C_S–H_i in bulk 2H-WS₂, by charge", "Local modes of C_S–H_i(-1) across hosts"], "method": "Every value is calculated by DFT, and not measured, in the plane-wave PAW program VASP 6.6.1, and is in the meta-GGA r²SCAN unless it's under another method's name. The cell has 72 sites, on the measured lattice (Schutte et al., Journal of Solid State Chemistry, 1987, doi:10.1016/0022-4596(87)90057-0), with one mean-value k-point, a cutoff of 500 eV and the PAW files C_GW_new, H_GW, S_GW and W_sv_GW. Its charge has a uniform background, and its forces no correction for that. Each run began with a rough one in PBEsol, from neutral atoms, whose mismatch in charge can set off a BRMIX warning there. The form and spin that it starts from were the lowest at this charge in HSE06, in a search of many sites, shapes and spins in our DFT code, on an earlier build, in which this charge is stable for some Fermi levels. That leaves out states whose carrier spreads into the host's bands. Such a search misses a lower form in about 4% of cases. r²SCAN relaxed that start, and moved each light atom (H#1 and C#2) by ±0.02 Å along three axes. The other force constants began as the perfect supercell's in r²SCAN, with guessed springs for new bonds. Those that a local mode needs were then calculated, by further moves along it, until at least 95% of it lay along calculated moves. That analysis is by our own code. To compare methods, the screened hybrid HSE06 and the GGAs PBEsol and RPBE were each set to relax the defect in that cell, and to move it there along the highest of those modes, up to three (only the highest of a degenerate set), allowing for a small change in their shape. All keep that one lattice. Each method's own would change its values. A stretch's anharmonic levels solve Schrödinger's equation on r²SCAN's curve along that mode alone. That leaves out its coupling to bends, rotation and the neighbours' own motion, which matters most for H between two atoms or in a strong hydrogen bond. There is no dispersion term, spin–orbit coupling, temperature or zero-point expansion of the lattice.", "lab_check": "For modes of H, r²SCAN passed a check against 43 measured lines, mostly stretches, in Si, Ge, III–V and II–VI compounds and oxides. Taking the anharmonic fundamental where one is given, it was 3.3% off on average and 12% at worst, and its changes between defects in one host were 15% off, with the right sign in all 61 that were over 3%. Ten of those stretches have only a harmonic value, which was 5% too high on average. With the same anharmonic shifts, HSE06 was about 4% off (mostly too high), PBEsol 6% (mostly too low) and RPBE 3%. For modes of heavier atoms, r²SCAN passed a check against 45 measured lines in semiconductors, with none in an oxide. It found no mode for one. Its harmonic values of the rest were 2.0% off on average and 9% at worst, and its changes between defects in one host were 8% off, with the right sign in 269 of the 270 that were over 3%. HSE06 was about 2% off, and PBEsol and RPBE 3 to 4% too low. Over both H and heavier atoms, 45 isotope shifts were 4.6% off. Most of the measured lines were read in abstracts, reviews and tables, and no mode in a gap of the host's bands was among them.", "known_error": "In 95 defects in oxides, nitrides and other crystals with wide gaps, a cell of about twice this size changed local modes by 0.5% on average and 2.6% at most, but for one that relaxed otherwise. A 2×2×2 k-mesh changed those of about 120 defects by 0.2% on average and 3% at most. Harder PAW files at 950 eV changed 115 defects' modes by 0.5% on average and 7% at most. Moving every atom changed three defects' by at most 0.2%. A mode near a band's edge can count as local in one cell and not in another, and one can be missed if it's weakly localised, above all in a gap, or if it lies mostly on a displaced neighbour. Under 1,000 cm⁻¹ HSE06's values, which come from its forces, are now and then rough. ", "definitions": "A local mode here lies outside the perfect crystal's phonon bands (over 1% above their top, or in a gap and 2.5% clear of them), and has at least 30% of its kinetic energy on the light atoms and their neighbours. The defect's other atoms may have modes of their own, which are given apart, and only where they were calculated and lie over 2% above the bands. The point group is that of the atoms within about 3 Å of the defect, to 0.05 Å. Modes that it makes degenerate are given as one, at their mean, since the cell's shape and its k-points can split them, and can lower the point group too. Wavenumbers are harmonic unless they're called anharmonic, and are for each element's commonest isotope. Whether a mode shows in infrared absorption or Raman scattering isn't calculated. A light atom's force constants and own wavenumbers are with every other atom held, along its three principal axes, and aren't lines of a spectrum. Its quartiles are those of the wavenumbers among which its kinetic energy along that axis is shared once all atoms move. Inside the host's bands these are rough, since they rest mostly on the perfect crystal's force constants, and are no sharp lines. A small v is a vacancy.", "notes": ["In its shape's description a list of an atom's neighbours stops at twelve, so more can lie within its range of lengths."], "structure_in_r²SCAN": {"shape": "One H lies between the sites, with 1 C at 1.09 Å, 3 W at 2.86 Å and 8 S at 2.99 to 3.17 Å. One C lies 0.44 Å from a 3-fold site of S, with 1 H at 1.09 Å and 3 W at 2.11 Å. Those two atoms are 1.09 Å apart.", "point_group": "C3v", "atoms_Å": {"H#1": "0.000 0.000 0.000", "C#2": "0.000 -0.002 -1.089", "W#3": "1.535 -0.886 -2.240", "W#4": "-0.001 1.770 -2.241", "W#5": "-1.537 -0.886 -2.240"}, "largest_force_left_eV/Å": 0.003}, "electrons_in_r²SCAN": {"net_spin_μB": 0, "least_gap_within_one_spin_at_the_k_point_eV": 1.48, "energies_of_other_net_spins_above_it_unrelaxed_eV": {"2 μB": 1.48}}, "top_of_the_host's_phonon_bands_in_r²SCAN": "449 cm⁻¹, from the force constants of a perfect cell of 120 sites. Those lack the long-range field of the longest longitudinal optical waves, which may lie higher, or in a gap. Without that field a gap among the optical bands can also close, and a mode in it then isn't listed.", "local_modes": [{"r²SCAN_wavenumber_cm⁻¹": 3103, "degeneracy": 1, "lies": "591% above the host's phonon bands", "motion": "It mainly stretches C#2–H#1.", "shares_of_its_kinetic_energy": {"H#1": 0.92, "C#2": 0.08}, "moves_for_a_longest_of_1": {"H#1": "0.00 0.00 1.00", "C#2": "0.00 0.00 -0.09"}, "changes_of_bonds_with_those_moves": {"H#1–C#2": 1.09}, "direction_of_H#1's_move": "0° from the c axis", "isotopes_in_r²SCAN": [{"change": "D in place of H at H#1", "wavenumber_cm⁻¹": 2284, "shift_cm⁻¹": -818.8, "ratio_of_H's_to_D's": 1.359}, {"change": "¹³C in place of ¹²C at C#2", "wavenumber_cm⁻¹": 3093, "shift_cm⁻¹": -9.5}], "anharmonic_in_r²SCAN": {"fundamental_cm⁻¹": 2976, "change_from_the_harmonic_%": -4.1, "first_overtone_cm⁻¹": 5824, "fundamental_with_D_cm⁻¹": 2215, "ratio_of_H's_to_D's": 1.343, "change_in_C#2–H#1_in_Å_and_energy_in_eV": ["-0.275 2.241", "-0.138 0.411", "0.000 0.000", "0.138 0.241", "0.275 0.754", "0.413 1.348"]}, "by_method_cm⁻¹": {"r²SCAN": 3103, "HSE06": 3144, "PBEsol": 3006, "RPBE": 3086}, "methods'_range_as_%_of_their_mean": 4.5}, {"r²SCAN_wavenumber_cm⁻¹": 875, "degeneracy": 2, "split_in_this_cell_into_cm⁻¹": [878, 873], "lies": "95% above the host's phonon bands", "motion": "H#1 moves across its bond to C#2: a bend, or wag.", "shares_of_its_kinetic_energy": {"H#1": 0.89, "C#2": 0.11}, "isotopes_in_r²SCAN": [{"change": "D in place of H at H#1", "no_value": "It then mixes with other modes, or no longer counts as local."}, {"change": "¹³C in place of ¹²C at C#2", "wavenumber_cm⁻¹": 872, "shift_cm⁻¹": -3.6}], "by_method_cm⁻¹": {"r²SCAN": 878, "HSE06": 889, "PBEsol": 831, "RPBE": 849}, "methods'_range_as_%_of_their_mean": 6.8}, {"r²SCAN_wavenumber_cm⁻¹": 656, "degeneracy": 1, "lies": "46% above the host's phonon bands", "shares_of_its_kinetic_energy": {"C#2": 0.87, "H#1": 0.08}, "moves_for_a_longest_of_1": {"H#1": "-0.01 0.02 1.00", "C#2": "-0.01 0.00 0.98"}, "changes_of_bonds_with_those_moves": {"C#2–W#3": 0.57, "C#2–W#4": 0.56, "C#2–W#5": 0.56}, "direction_of_C#2's_move": "0° from the c axis", "isotopes_in_r²SCAN": [{"change": "D in place of H at H#1", "wavenumber_cm⁻¹": 631, "shift_cm⁻¹": -24.2, "ratio_of_H's_to_D's": 1.038}, {"change": "¹³C in place of ¹²C at C#2", "wavenumber_cm⁻¹": 633, "shift_cm⁻¹": -22.5}], "by_method_cm⁻¹": {"r²SCAN": 656, "HSE06": 664, "PBEsol": 638, "RPBE": 640}, "methods'_range_as_%_of_their_mean": 3.9}, {"r²SCAN_wavenumber_cm⁻¹": 575, "degeneracy": 2, "split_in_this_cell_into_cm⁻¹": [577, 573], "lies": "28% above the host's phonon bands", "shares_of_its_kinetic_energy": {"C#2": 0.85, "H#1": 0.11}, "isotopes_in_r²SCAN": [{"change": "D in place of H at H#1", "wavenumber_cm⁻¹": 524, "shift_cm⁻¹": -51.5, "ratio_of_H's_to_D's": 1.098}, {"change": "¹³C in place of ¹²C at C#2", "wavenumber_cm⁻¹": 556, "shift_cm⁻¹": -19.4}]}], "light_atoms_in_r²SCAN": [{"atom": "H#1", "neighbours_Å": {"C#2": 1.089}, "principal_axes": [{"axis": "0.00 0.00 1.00", "force_constant_eV/Å²": 33.0, "own_wavenumber_cm⁻¹": 2982, "quartiles_cm⁻¹": [3100, 3100, 3100]}, {"axis": "0.91 0.41 0.00", "force_constant_eV/Å²": 2.67, "own_wavenumber_cm⁻¹": 848, "quartiles_cm⁻¹": [880, 880, 880]}, {"axis": "-0.41 0.91 0.00", "force_constant_eV/Å²": 2.63, "own_wavenumber_cm⁻¹": 842, "quartiles_cm⁻¹": [870, 870, 870]}], "harmonic_zero_point_energy_saved_by_D_meV": 83}, {"atom": "C#2", "neighbours_Å": {"H#1": 1.089, "W#3": 2.112, "W#4": 2.114, "W#5": 2.114}, "principal_axes": [{"axis": "0.00 0.00 1.00", "force_constant_eV/Å²": 50.6, "own_wavenumber_cm⁻¹": 1070, "quartiles_cm⁻¹": [660, 660, 660]}, {"axis": "0.98 -0.20 0.00", "force_constant_eV/Å²": 16.3, "own_wavenumber_cm⁻¹": 608, "quartiles_cm⁻¹": [580, 580, 580]}, {"axis": "0.20 0.98 0.00", "force_constant_eV/Å²": 16.1, "own_wavenumber_cm⁻¹": 605, "quartiles_cm⁻¹": [570, 570, 570]}]}], "bonds_by_method_Å": {"H#1–C#2": {"r²SCAN": 1.089, "HSE06": 1.087, "PBEsol": 1.102, "RPBE": 1.092}}, "host_crystal": {"primitive_cell_Å": ["3.1530 0.0000 0.0000", "-1.5765 2.7306 0.0000", "0.0000 0.0000 12.3230"], "supercell_matrices": {"72 sites": [[-2, 2, 0], [-4, -2, 0], [1, 0, 1]]}}, "run_times": ["r²SCAN relaxation, force constants and local modes, in VASP, in the small cell (73 atoms): 5,502 s on 16 vCPUs (AMD EPYC).", "HSE06 relaxation and displacements, in VASP, in the small cell (73 atoms): 3,019 s on 32 vCPUs (Intel Xeon).", "PBEsol relaxation and displacements, in VASP, in the small cell (73 atoms): 560 s on 16 vCPUs (AMD EPYC).", "RPBE relaxation and displacements, in VASP, in the small cell (73 atoms): 566 s on 16 vCPUs (AMD EPYC).", "r²SCAN single point at another spin, in VASP, in the small cell (73 atoms): 276 s on 16 vCPUs (AMD EPYC)."]}